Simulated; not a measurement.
{"fragment": "Ti(N(CH3)2)", "formula": "TiC2H6N", "face": "C54-TiSi₂(131)", "about": "Part of a network of reactions for the thermal atomic layer deposition of TiSi2 on itself. The slab was cut from the crystal at rev-vdW-DF2's lattice (a = 4.805, b = 8.267, c = 8.541 Å), and is 7.5 Å thick, with its lowest 50% of atoms held and Si and Ti outermost. In rev-vdW-DF2 its surface energy is 10% above that of the lowest face that was tried, (111), at chemical potentials midway between those of the film's equilibria with its two neighbouring solids. In rev-vdW-DF2's tests of this slab with Cl, CO and an adatom, a finer k-mesh than the energies' moved an energy of adsorption by up to 0.01 eV (0.8%), a wider cell (where the site was the same) by 0.008 eV (0.5%), and more held layers by 0.01 eV (0.7%), where the percentages are of those energies' mean size. By rev-vdW-DF2's static energies this ending would take up more Si even at the film's Si-poor limit, so a lone fragment here binds to a face that would probably be partly covered. The film is taken to be this form of the crystal, though it may grow in another, or be amorphous.", "method": "Plane-wave PAW DFT. rev-vdW-DF2 made the structures and vibrations, from starts that learned potentials proposed, and r²SCAN+rVV10, optB88-vdW and RPBE are single points on those structures. optB88-vdW is close kin to rev-vdW-DF2, so their agreement shows little, and RPBE has no dispersion, so it binds large fragments too weakly. A star marks what is adsorbed. Each fragment is alone in its cell on a clean face, where a film that grows is crowded and rough. Energies are electronic, with no zero-point energy unless they say so. The slab is Ti24Si48, with its lowest 36 atoms held, in a cell of 1.11 nm² by 25 Å, with a dipole correction. Its k-mesh is 2×2 shifted for structures and 3×3 shifted for energies, which are extrapolated from a Gaussian smearing of 0.2 eV. Each energy had a search for lower electronic states. rev-vdW-DF2's also tested for a magnet, and the other methods have spin only where it found one. Free molecules and solids were relaxed in rev-vdW-DF2 too, in cells and meshes of their own, and each method has one cutoff for them and the slab. Atoms count as bonded within 1.22 times the sum of their covalent radii plus 0.1 Å, and hollows of different stacking aren't told apart. Wavenumbers are with the slab held still, so by the reduced mass the stretch of a bond to one of its atoms is too low, by up to about half where that atom is much the lighter.", "search": "The learned potential PET-MAD relaxed 112 starts, which were made by docking it at random sites. It then tried 64 changes to the lowest. Another learned potential relaxed 144 more starts. DFT relaxed 5 of the proposed structures.", "known_errors": ["Against 9 binding energies of H, O and small molecules on Ru, Rh and Ir, derived from measurements, the mean absolute error was 0.33 eV (29% of the mean size) in rev-vdW-DF2, 0.49 (43%) in r²SCAN+rVV10, 0.33 (29%) in optB88-vdW and 0.29 (25%) in RPBE. In rev-vdW-DF2, all of them were too strong. RPBE's error is mostly that of NH₃ and two alkanes, which it binds too weakly or not at all. In rev-vdW-DF2, 7 differences between them of over 0.2 eV (0.61 on average) were 25% off, and 100% had the right sign. So rev-vdW-DF2 missed our pass mark (0.2 eV and 25%, with differences under 50% off and 85% right in sign). Trends between faces are barely tested. No measured case had a halogen, a precursor or a large ligand, or was on Mo or a compound.", "In all 26 whole reactions that were checked against tabulated enthalpies (of metal halides, carbonyls and RuO₄), all four methods put the way from the gaseous precursor to the film too far uphill, by a mean 1.6 to 1.9 eV a molecule (47% to 57% of the mean size). Their spread doesn't show this error, and how it's shared among the steps is unknown.", "A random 75 early fragments were searched again, about three times as hard and from another seed. In rev-vdW-DF2 that found a state over 0.1 eV lower (3% of a mean formation energy) in 6 of them, by at most 0.8 eV. The larger ones among them had had about 50 to 65 starts on PET-MAD, where later ones have 112."], "formation_energy_eV": {"reaction": "Ti(solid) + 2 CH4(g) + NH3(g) → Ti(N(CH3)2)* + 2.5 H2(g)", "rev-vdW-DF2": 0.3, "r²SCAN+rVV10": 0.41, "optB88-vdW": 0.21, "RPBE": 1.43, "range": "1.22 eV, 208% of their mean size (0.20 eV without RPBE)", "signs": "agree"}, "in_rev-vdW-DF2": {"bonded": "Ti to 4 Si and 2 Ti; C to 1 Ti; H to 1 Ti; N to 1 Ti", "bonds_to_the_slab_Å": {"Ti1–Si(s)": [2.31, 2.62, 2.71, 2.97], "Ti1–Ti(s)": [2.94, 3.03], "C2–Ti(s)": [2.57], "H4–Ti(s)": [2.15], "N6–Ti(s)": [2.16]}, "own_bonds_Å": {"Ti1–N6": 2.09, "C2–N6": 1.47, "N6–C7": 1.47}, "bader_charge_e": 0.58, "bader_charges_e": {"Ti1": 1.17, "C2": 0.27, "N6": -1.18, "C7": 0.3}, "work_function_eV": {"clean": 4.38, "with_it": 3.61}, "d_band_centre_of_the_bonded_atoms_when_clean_eV": 1.09, "largest_move_of_a_slab_atom_Å": 0.53, "wavenumbers_cm-1": "93 105 111 143 148 197 206 239 269 307 316 489 877 1028 1071 1099 1116 1189 1355 1388 1418 1427 1438 1509 2624 2880 2919 2936 2972 2978", "poses_and_their_eV_above_it_on_the_structures_mesh": [["Ti to 4 Si and 2 Ti; C to 1 Ti; H to 1 Ti; N to 1 Ti", 0.0], ["Ti to 4 Si and 2 Ti; N to 1 Ti", 0.01], ["Ti to 3 Si and 2 Ti; N to 1 Ti", 0.05]], "structure_Å": "Ti1 0.00 0.00 1.24; C2 0.27 -2.86 2.63; H3 -0.62 -2.62 3.24; H4 -0.13 -3.52 1.81; H5 0.97 -3.48 3.21; N6 0.93 -1.67 2.09; C7 2.14 -1.32 2.85; H8 2.90 -2.12 2.79; H9 2.59 -0.40 2.44; H10 1.90 -1.15 3.92; Ti(s) -2.21 0.87 -0.64; Si(s) 0.24 -0.44 -1.01; Si(s) 1.84 1.60 0.05; Si(s) -1.81 -1.55 0.14; Ti(s) 0.85 -2.60 0.14; Si(s) -0.62 2.67 0.10"}, "run_times": ["a search for a fragment's poses with the learned potential PET-MAD (82 atoms): 446 s on 16 vCPUs (AMD EPYC).", "relaxations with a learned potential, and not DFT (82 atoms): 21 s on one shared H100.", "rev-vdW-DF2 relaxation of a slab, 6 runs (72 to 82 atoms): 31 to 482 s each on 16 vCPUs (AMD EPYC, Intel Xeon).", "rev-vdW-DF2 single point on a slab, with a search for lower electronic states, 4 runs (72 to 82 atoms): 14 to 382 s each on 16 vCPUs (AMD EPYC, Intel Xeon).", "r²SCAN+rVV10 single point on a slab, with a search for lower electronic states, 2 runs (72 to 82 atoms): 104 to 200 s each on 16 vCPUs (AMD EPYC, Intel Xeon).", "optB88-vdW single point on a slab, with a search for lower electronic states, 2 runs (72 to 82 atoms): 31 to 108 s each on 16 vCPUs (AMD EPYC, Intel Xeon).", "RPBE single point on a slab, with a search for lower electronic states, 2 runs (72 to 82 atoms): 38 to 40 s each on 16 vCPUs (AMD EPYC, Intel Xeon).", "rev-vdW-DF2 force constants of an adsorbate by finite differences in the DFT code, 2 runs (82 atoms): 298 to 544 s each on 16 vCPUs (AMD EPYC, Intel Xeon)."]}